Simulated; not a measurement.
{"formula": "Ag2Mn3(P2O7)2", "space_group": "P-1", "property": "a calculation that gave no result", "of": {"calculation": "magnetocrystalline anisotropy", "settings": {"functional": "r2SCAN", "self-consistent": false}}, "method": {"name": "magnetocrystalline anisotropy, for the crystal as relaxed in r²SCAN+U (U = 1.7 eV on Mn)", "program": "dft"}, "notes": ["The remaining notes are on the crystal's structure and ground state.", "In our tests on oxides of divalent Mn or Ni, the gap in r²SCAN with a U was mostly too narrow, by up to 1.8 eV.", "r²SCAN+U can choose the wrong magnetic order, or give one to a crystal that really has none."], "structure": {"cell": {"a": 5.401, "b": 6.603, "c": 16.377, "alpha": 80.62, "beta": 81.73, "gamma": 72.74}, "sites": [["Ag", "2i", 0.082, 0.2785, 0.3711], ["Ag", "2i", 0.3876, 0.7396, 0.5227], ["Mn", "2i", 0.2404, 0.0326, 0.1633], ["Mn", "2i", 0.3344, 0.7105, 0.9253], ["Mn", "2i", 0.4833, 0.3736, 0.6937], ["P", "2i", 0.0874, 0.237, 0.583], ["P", "2i", 0.1257, 0.557, 0.1801], ["P", "2i", 0.222, 0.2178, 0.9603], ["P", "2i", 0.3319, 0.9056, 0.7195], ["O", "2i", 0.0188, 0.6762, 0.0938], ["O", "2i", 0.0788, 0.1585, 0.044], ["O", "2i", 0.1096, 0.0532, 0.6626], ["O", "2i", 0.0959, 0.472, 0.7566], ["O", "2i", 0.1741, 0.8578, 0.801], ["O", "2i", 0.1902, 0.1235, 0.5061], ["O", "2i", 0.2026, 0.6492, 0.4108], ["O", "2i", 0.2558, 0.3784, 0.5937], ["O", "2i", 0.2746, 0.6996, 0.2038], ["O", "2i", 0.3107, 0.3445, 0.1581], ["O", "2i", 0.368, 0.3803, 0.964], ["O", "2i", 0.3936, 0.0244, 0.9202], ["O", "2i", 0.4658, 0.7115, 0.6735], ["O", "2i", 0.4772, 0.9684, 0.2742]], "relaxed_in": "r²SCAN+U (U = 1.7 eV on Mn)", "starting_structure": "a measured one from the Crystallography Open Database"}, "ground_state": {"method": "r²SCAN+U", "program": "dft", "energy_above_hull_meV_per_atom": 0, "magnetic_order": "antiferromagnetic"}, "notes_on_the_results": {"notes": ["The anisotropy is not settled, since the spins' response to spin–orbit coupling comes out unstable. An unstable response may be the method's fault, or the calculated collinear order may be no minimum."]}, "run_times": {"this_calculation": ["r²SCAN single point with force-theorem magnetic anisotropy, stopped by an error, 2 runs (92 atoms, 12 k-points, spin-polarised): 7.5 to 8.5 min each on 16 vCPUs (AMD EPYC).", "r²SCAN single point with force-theorem magnetic anisotropy, stopped by an error (92 atoms, 12 k-points, spin-polarised): 6.8 min on 32 vCPUs (AMD EPYC).", "Together these used 7.9 vCPU-hours."]}}